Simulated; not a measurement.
{"material": "I4/mcm Zr₂Ni(110) on P-3m1 Ni₂In₃(10-10)", "family": "joints between two conductors", "design": {"substrate": "Ni2In3", "film": "Zr2Ni", "fit": 1}, "method": "One abrupt interface between two stoichiometric slabs in vacuum, at 0 K, with the film strained to the substrate. Indices are on the axes of each space group's standard setting. Each crystal was relaxed beforehand in r²SCAN+rVV10 in VASP. The learned potential PET-MAD ranked its faces and endings, and with D3 chose the arrangement, and but for magnetic metals and some other magnets set the film's thinning and inner displacements and each slab's far face, which DFT holds as they are. r²SCAN+rVV10 in our DFT code (PAW, 480 eV, dipole correction) relaxed up to 6 Å on each side of the interface, and the same atoms of each slab alone, for up to three pairs of endings. The values are those of the pair with the highest work of separation less the cost of its two cuts, which is the potential's less what the bare slabs gain in DFT.", "check_against_measurements": {"summary": "The works were compared with published values for 30 pairs. The 6 pairs of solid elements, whose values rest on estimated surface energies, were 0.27 J/m² off (root mean square), but the 24 of a metal on a carbide, nitride or boride, mostly measured as liquid drops and then raised by 28% (the median by which the solid metals' calculated surface energies exceed their liquids' measured surface tensions), were 1.3 J/m² too high on average, and their differences hardly beat predicting none (1.15 against 1.26 J/m²). The work functions of 41 faces, nearly all of elements, were 0.31 eV off, and 0.11 eV too low on average. Works between other compounds, and the distance, are unchecked. About a fifth of the library was added after this comparison: most of its magnets, ordered alloys and semimetals, every crystal of over 24 atoms, and those with Pr, Nd or a noble gas.", "properties": {"work of separation": {"bar": "missed, with an error in a change of 1.18 J/m², against a bar of 0.45 and 1.44 for predicting no change", "least_change_taken_as_resolved": "1.45 J/m²"}, "contact potential": {"bar": "missed, with an error in a change of 0.41 eV, against a bar of 0.30 and 0.82 for predicting no change", "least_change_taken_as_resolved": "0.45 eV"}}}, "warnings": ["Nothing tests how far the two crystals would react in time, or whether this interface could be grown. Other faces, endings or oxygen contents can give very different values."], "substrate": {"formula": "Ni2In3", "space_group": "P-3m1", "lattice_lengths_A": [4.377, 4.377, 5.264], "face": "(10-10)", "cells_in_the_ending": 1, "outer_planes_before_relaxing": "NiIn, NiIn at 1.3 Å, In at 2.5 Å", "on_the_relaxed_bare_face": "each element's outermost atom lies at a depth of 0.0 Å for In and 0.2 Å for Ni", "bare_work_function_eV": 4.3}, "film": {"formula": "Zr2Ni", "space_group": "I4/mcm", "lattice_lengths_A": [6.451, 6.451, 5.235], "face": "(110)", "cells_in_the_ending": 1, "outer_planes_before_relaxing": "Zr₂, Zr at 1.5 Å, Ni₂ at 2.3 Å", "on_the_relaxed_bare_face": "each element's outermost atom lies at a depth of 0.0 Å for Zr and 2.2 Å for Ni", "note": "The lattice lengths are the unstrained crystal's, and the bare levels the strained film's.", "bare_work_function_eV": 3.46}, "fit": "2 cells of Zr₂Ni(110) on 2 of Ni₂In₃(10-10), with [1-1-1] along [0001], in 46.1 Å² and 76 atoms; the film is strained by +0.1% and −3.6% in the plane and +2.2% along its normal", "values": {"work_of_separation_J_per_m2": 3.73, "shortest_distance_across_A": 2.55, "contact_potential_eV": -0.84}, "standard_errors": {"work_of_separation_J_per_m2": 0.11, "contact_potential_eV": 0.07, "shortest_distance_across_A": 0.06}, "definitions": {"work_of_separation_J_per_m2": "The energy to part the interface into two relaxed slabs, with the film still strained.", "shortest_distance_across_A": "The shortest distance between an atom of the substrate and one of the film.", "contact_potential_eV": "The film's work function less the substrate's, on the bare faces that join.", "standard_errors": "Rough allowances for tied endings, a field in a slab, charge in r²SCAN's bands or a semimetal's gap on the k-mesh. They aren't statistical, and leave out the method's own error."}, "search": ["the learned potential PET-MAD, with D3's dispersion, relaxed 32 placings of 4 pairs of endings, and has a work of separation of 3.72 J/m² for this one", "Ni₂In₃ ends, before relaxing and in one cell of its face, in NiIn, NiIn at 1.3 Å, In at 2.5 Å", "Zr₂Ni ends, before relaxing and in one cell of its face, in Zr₂, Zr at 1.5 Å, Ni₂ at 2.3 Å"], "other_endings": ["in the same DFT with Zr₂Ni ending in Zr, Ni₂ at 0.8 Å, Zr at 1.6 Å, which ranks 0.22 J/m² behind: contact potential −0.70 eV and work of separation 3.50 J/m², with a bare work function of 3.59 eV for Zr₂Ni and Ni–Ni nearest across (its joined cell's furthest atom, of Ni, moved 0.77 Å)", "in the same DFT with Ni₂In₃ ending in In, NiIn at 1.3 Å, NiIn at 2.5 Å, which ranks 0.41 J/m² behind: contact potential −0.70 eV and work of separation 3.31 J/m², with a bare work function of 4.16 eV for Ni₂In₃ and Zr–In nearest across (its joined cell's furthest atom, of In, moved 1.70 Å; less sure, for a rearranged joined cell)", "another pair of endings ties with the first, in this ranking or in the potential's alone, so its values could have come first"], "bonding": "shortest distance across 2.55 Å (Zr–Ni, the film's atom first); contacts within 1.17 times their covalent radii and 0.7 Å of both atoms' shortest: Zr–Ni 15.2 per nm² at 2.55–3.07 Å, Zr–In 17.4 per nm² at 2.85–3.37 Å", "structure": {"cell_A": [[0.0, 5.264, 0.0], [-8.754, 0.0, 0.0], [0.0, 0.0, 40.96]], "symbols": "In Ni In Ni In In Ni In Ni In In Ni In Ni In In Ni In Ni In In Ni In Ni In In Ni In Ni In In Ni In Ni In In Ni In Ni In Zr Ni Ni Zr Zr Zr Zr Ni Ni Zr Zr Zr Zr Ni Ni Zr Zr Zr Zr Ni Ni Zr Zr Zr Zr Ni Ni Zr Zr Zr Zr Ni Ni Zr Zr Zr", "substrate_atoms": 40, "positions_from_the_learned_potential_A": [[-2.18, 4.99, 6.56], [-8.75, 4.53, 7.84], [-0.0, 1.89, 7.72], [-2.19, 0.73, 9.1], [-2.19, 3.37, 9.16], [-8.75, 0.03, 10.36], [-2.19, 4.5, 11.64], [-2.19, 1.85, 11.65], [-4.38, 0.74, 12.88], [-4.38, 3.4, 12.88], [-2.19, 0.0, 14.15], [-0.0, 4.52, 15.41], [-0.0, 1.86, 15.41], [-2.19, 0.76, 16.67], [-2.2, 3.4, 16.68], [-4.38, 0.04, 17.91], [-2.1, 4.48, 19.26], [-2.26, 1.81, 19.18], [-4.39, 1.1, 20.7], [-4.36, 3.86, 20.34], [-6.56, 4.99, 6.56], [-4.37, 4.53, 7.84], [-4.38, 1.89, 7.72], [-6.56, 0.73, 9.1], [-6.57, 3.37, 9.16], [-4.38, 0.03, 10.36], [-6.56, 4.5, 11.64], [-6.57, 1.85, 11.65], [-8.75, 0.74, 12.88], [-8.75, 3.4, 12.88], [-6.57, 0.0, 14.15], [-4.38, 4.52, 15.41], [-4.38, 1.86, 15.41], [-6.56, 0.76, 16.67], [-6.56, 3.41, 16.68], [-8.75, 5.24, 17.89], [-6.65, 4.47, 19.29], [-6.5, 1.82, 19.17], [-8.75, 0.73, 20.34], [-0.02, 3.26, 20.46], [-2.22, 1.14, 34.4], [-2.23, 3.77, 33.73], [-4.41, 2.45, 33.72], [-0.03, 2.46, 32.85], [-2.93, 2.43, 31.43], [-1.51, 5.11, 31.43], [-0.03, 2.45, 29.88], [-4.41, 2.45, 29.05], [-2.22, 3.77, 29.05], [-2.22, 1.14, 28.23], [-0.74, 3.76, 26.72], [-8.07, 1.16, 26.72], [-2.2, 1.12, 25.19], [-2.2, 3.78, 24.41], [-4.4, 2.46, 24.39], [-0.02, 2.46, 23.46], [-2.78, 2.44, 22.25], [-1.65, 5.15, 22.08], [-6.6, 3.77, 34.4], [-6.6, 1.14, 33.73], [-0.03, 5.09, 33.72], [-4.41, 5.09, 32.85], [-7.31, 5.06, 31.43], [-5.89, 2.48, 31.43], [-4.41, 5.09, 29.88], [-0.03, 5.09, 29.05], [-6.6, 1.14, 29.05], [-6.6, 3.77, 28.23], [-5.12, 1.13, 26.71], [-3.69, 3.78, 26.72], [-6.6, 3.8, 25.19], [-6.6, 1.15, 24.39], [-0.02, 5.09, 24.34], [-4.39, 5.08, 23.41], [-7.12, 5.12, 22.06], [-6.01, 2.48, 22.21]], "relaxed_positions_A": [[-2.18, 4.99, 6.56], [-8.75, 4.53, 7.84], [-0.0, 1.89, 7.72], [-2.19, 0.73, 9.1], [-2.19, 3.37, 9.16], [-8.75, 0.03, 10.36], [-2.19, 4.5, 11.64], [-2.19, 1.85, 11.65], [-4.38, 0.74, 12.88], [-4.38, 3.4, 12.88], [-2.19, 0.0, 14.15], [0.0, 4.52, 15.41], [0.0, 1.86, 15.41], [-2.19, 0.75, 16.68], [-2.2, 3.4, 16.68], [-4.38, 0.03, 17.9], [-2.09, 4.49, 19.26], [-2.26, 1.81, 19.19], [-4.41, 1.09, 20.69], [-4.36, 3.86, 20.36], [-6.56, 4.99, 6.56], [-4.37, 4.53, 7.84], [-4.38, 1.89, 7.72], [-6.56, 0.73, 9.1], [-6.57, 3.37, 9.16], [-4.38, 0.03, 10.36], [-6.56, 4.5, 11.64], [-6.57, 1.85, 11.65], [-8.75, 0.74, 12.88], [-8.75, 3.4, 12.88], [-6.57, 0.0, 14.15], [-4.38, 4.52, 15.41], [-4.38, 1.86, 15.41], [-6.56, 0.76, 16.68], [-6.55, 3.41, 16.68], [-8.75, 5.22, 17.87], [-6.66, 4.49, 19.3], [-6.5, 1.83, 19.18], [-8.74, 0.7, 20.3], [-0.02, 3.23, 20.51], [-2.21, 1.16, 34.43], [-2.22, 3.79, 33.76], [-4.4, 2.48, 33.75], [-0.03, 2.48, 32.87], [-2.93, 2.45, 31.45], [-1.51, 5.13, 31.46], [-0.03, 2.48, 29.91], [-4.41, 2.48, 29.08], [-2.22, 3.79, 29.08], [-2.22, 1.16, 28.26], [-0.73, 3.77, 26.75], [-8.07, 1.19, 26.74], [-2.19, 1.14, 25.21], [-2.21, 3.79, 24.45], [-4.41, 2.48, 24.44], [-0.02, 2.48, 23.52], [-2.78, 2.43, 22.27], [-1.67, 5.17, 22.06], [-6.59, 3.79, 34.43], [-6.6, 1.16, 33.76], [-0.03, 5.11, 33.75], [-4.41, 5.11, 32.87], [-7.3, 5.09, 31.45], [-5.89, 2.5, 31.46], [-4.4, 5.11, 29.91], [-0.03, 5.11, 29.08], [-6.59, 1.16, 29.08], [-6.59, 3.79, 28.26], [-5.12, 1.14, 26.73], [-3.68, 3.81, 26.74], [-6.62, 3.82, 25.23], [-6.59, 1.16, 24.42], [-0.02, 5.11, 24.34], [-4.39, 5.1, 23.49], [-7.11, 5.11, 22.07], [-6.01, 2.48, 22.23]], "largest_force_eV_per_A": 0.02}, "run_times": ["structure search with the learned potential PET-MAD and D3 (76 atoms): 152 s on 16 vCPUs (AMD EPYC).", "r²SCAN+rVV10 relaxation of a slab in our DFT code, 7 runs (36 to 76 atoms): 43 to 203 s each on 16 vCPUs (AMD EPYC).", "r²SCAN+rVV10 single point of a slab in our DFT code, 7 runs (36 to 76 atoms): 34 to 209 s each on 16 vCPUs (AMD EPYC)."]}